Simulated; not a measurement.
{"formula": "Cu2Sb", "space_group": "P4/nmm", "property": "relaxed structure and ground state", "method": {"name": "BEEF-vdW", "program": "VASP 6.6.1", "in_general": "The crystal is relaxed with density functional theory in VASP, a plane-wave PAW code, using BEEF-vdW, a nonlocal van der Waals functional that was trained on molecules, solids and surfaces, with spin. DFT starts from a learned potential's guess (PET-MAD or PET-OMat) where that lies near the starting structure, and from the starting structure too where the guess goes far. A few collinear magnetic orders are tried wherever a moment survives, and the relaxation keeps the starting symmetry unless such an order lowers it. All this is at 0 K, for perfectly ordered crystals, without zero-point energy, spin–orbit coupling or a Hubbard U. VASP gives the energies, forces and stresses, and our own optimiser moves the atoms and the cell, with the stress corrected for the finite cutoff."}, "values": {"volume_Å3_per_atom": 17.18, "density_g_per_cm3": 8.02, "formation_energy_eV_per_atom": 0.035, "band_gap_eV": 0.0, "magnetic_order": "none"}, "structure": {"origin_choice": 2, "cell": {"a": 4.069, "c": 6.226}, "sites": [["Cu", "2a", 0.75, 0.25, 0], ["Cu", "2c", 0.25, 0.25, 0.2655], ["Sb", "2c", 0.25, 0.25, 0.7002]], "relaxed_in": "BEEF-vdW", "starting_structure": "a measured one from the Crystallography Open Database", "before_relaxation": {"space_group": "P4/nmm", "origin_choice": 2, "cell": {"a": 4.001, "c": 6.104}, "sites": [["Cu", "2a", 0.75, 0.25, 0], ["Cu", "2c", 0.25, 0.25, 0.27], ["Sb", "2c", 0.25, 0.25, 0.7]]}}, "measured": ["Measured at an unlisted temperature: a = 4.001 Å and c = 6.104 Å (Zeitschrift für Kristallographie 171, 23, 1985; COD 9008317). The relaxed volume is 5.5% larger. In the measured cell, the relaxed fractional coordinates put every atom within 0.03 Å of its measured place."], "notes_on_the_results": {"notes": ["Relaxed Cu₂Sb: space group P4/nmm, 6 atoms in the primitive cell, 17.18 Å³ per atom, 8.02 g/cm³", "Neighbours: Cu1 has 8 Cu (4 at 2.62 and 4 at 2.88 Å) and 4 Sb at 2.76 Å [cuboctahedron]. Cu2 has 4 Cu at 2.62 Å and 5 Sb (1 at 2.71 and 4 at 2.88 Å). Sb has 9 Cu (1 at 2.71, 4 at 2.76 and 4 at 2.88 Å). The shortest Sb–Sb distance is 3.81 Å.", "Formation energy: 0.035 eV per atom, from fcc Cu (space group Fm-3m) and rhombohedral Sb (space group R-3m).", "Magnetism: no moments. No lower state came from starting with parallel spins.", "Band gap (BEEF-vdW): none, so it is a metal. The density of states at the Fermi level, averaged over about 0.1 eV, is 0.33 per eV per atom."]}, "run_times": {"this_calculation": ["VASP, BEEF-vdW single point, 4 runs (6 atoms): from 33 s (216 k-points, light settings) to 70 s (75 k-points, spin-polarised, light settings) on 16 vCPUs, summing to 3.4 min.", "The learned potential PET-OMat, finite-difference Hessian to precondition DFT's relaxation, 2 runs (6 atoms): 9 to 12 s each on 4 vCPUs (AMD EPYC).", "VASP, BEEF-vdW relaxation, 2 runs (6 atoms): 1.7 min (192 k-points, 4 steps) and 2.8 min (490 k-points, 3 steps) on 16 vCPUs.", "VASP, BEEF-vdW single point with band energies (6 atoms, 400 k-points, bands at 123 k-points): 1.7 min on 16 vCPUs (AMD EPYC).", "Together these used 2.6 vCPU-hours."]}}